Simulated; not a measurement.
{"formula": "YNiAuSi2", "space_group": "I-4m2", "property": "optical response and colour of a metal", "method": {"name": "r²SCAN", "program": "dft", "known_error": "In our tests on 21 metals, its reflectance near 633 nm missed the measured one by 4 percentage points in the median, but by 19 to 28 in copper, TiN and AuAl₂, and in an earlier test by 38 in VN."}, "notes": ["The spectrum is that of independent particles, without local fields or spin–orbit coupling. The free electrons' damping isn't calculated, but taken as 0.1 eV. The transitions between bands are smeared by 0.1 eV, and their lifetimes, which would smooth peaks and dips, are left out.", "A reflectance is a flat surface's at normal incidence, and the colour is that of its mirror reflection in daylight. They and ε are means over polarisations. The film is free-standing and has that mean ε, and the sunlight is AM1.5G. The sphere is far smaller than the wavelength, and a value for a range is a mean over photon energy. The dip is the lowest clear local minimum from 390 to 750 nm, and its place is only rough.", "r²SCAN puts the filled d bands of Au too high, so any transitions from them begin too low, in a true metal by some tenths of an eV.", "The lowest plasmon is taken as the first energy at which ε₁ rises through zero with an ε₂ under 2, or under 5 if that zero is sharp. The strongest peak of energy loss can lie far higher. Over 8 eV ε₁ often grazes zero, so the plasmon can be many eV wide, and another zero could have counted. Its energy hasn't been tested against measurement."], "values": {"unscreened_plasma_energy_of_free_electrons_eV": 5.06, "least_unscreened_plasma_energy_over_polarisations_eV": 4.57, "polarisation_of_plasmon_and_onset": "along c", "lowest_plasmon_eV": 16.04, "interband_onset_eV": null, "reflectance_percent": {"450 nm": 45, "550 nm": 42, "633 nm": 43, "650 nm": 44}, "permittivity_at_633_nm": {"ε1": 2.4, "ε2": 12}, "dip_in_reflectance": {"wavelength_nm": 510, "reflectance_percent": 40}, "interband_ε2": {"0.5 eV": 24, "0.75 eV": 31, "1 eV": 24, "1.25 eV": 17, "1.5 eV": 14, "2 eV": 12, "3 eV": 15, "5 eV": 9.2}, "colour_CIELAB": {"L*": 71, "a*": 3, "b*": -3, "C*": 4}, "sunlight_absorbed_by_an_opaque_piece_percent": 46, "daylight_through_a_10_nm_film_percent": 34, "width_of_hyperbolic_range_eV": 0.0, "absorption_of_a_small_sphere_in_water_um2_per_um3": {"400 to 700 nm": 15, "700 to 1350 nm": 7.9}, "mean_interband_ε2_from_800_to_2500_nm": 22}, "structure": {"cell": {"a": 4.064, "c": 9.997}, "sites": [["Y", "2a", 0, 0, 0], ["Ni", "2c", 0, 0.5, 0.25], ["Au", "2d", 0, 0.5, 0.75], ["Si", "4e", 0, 0, 0.3837]], "relaxed_in": "r²SCAN", "starting_structure": "a calculated one from the Open Quantum Materials Database"}, "ground_state": {"method": "r²SCAN", "program": "dft", "energy_above_hull_meV_per_atom": 49, "magnetic_order": "none"}, "notes_on_the_results": {"notes": ["The free electrons' plasma energy is 5.06 eV (4.6 across c and 5.9 along c). The plasmon is given for light polarised along c, where the crystal conducts best. That polarisation's ε₁ first rises through zero at 1.89 eV, but with an ε₂ of 9.6 that is too damped to count as a plasmon. The lowest zero that is sharp, or has little loss, is the plasmon at 16.04 eV.", "Up to 8 eV, the mean ε₂ of the transitions between bands has local peaks of 31 at 0.8 eV and 16 at 2.9 eV. For light polarised along c, the ε₂ of the transitions between bands is already over 1 at 0.3 eV, the lowest energy that is looked at, so no onset is given. A clear window, in which it stays under 1 just above the plasmon, is looked for only where the plasmon lies under 5 eV.", "At 633 nm, depending on the polarisation, it reflects 44% across c and 40% along c, a contrast of 4 points.", "The absorption of a small sphere of it in water has no strong, clear peak between 0.5 and 5 eV, but rises to 49 μm² per μm³ by 5 eV. The sphere's plasmon needs ε₁ near −3.5 and a small ε₂.", "From 3.14 eV to 3.82 eV, ε₁ is negative for one polarisation and positive for another, and that is the widest of several such stretches. But to count as hyperbolic it has to be larger in size than ε₂ in both, and no such range is 0.05 eV wide. Within that stretch it comes nearest at 3.49 eV, where ε is −1.1 + 11i across c and 0.96 + 10i along c."]}, "run_times": {"this_property": ["r²SCAN single point with independent-particle optics (5 atoms, 864 k-points, 65 bands, k·p interpolation between the k-points): 55 s on 4 vCPUs (AMD EPYC)."]}}